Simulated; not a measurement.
{"formula": "NiPdTe", "space_group": "Pnma", "property": "surface energy and work function", "of": {"face": "(1 1 0)", "termination": "NiPd, with Te at 0.21 Å beneath it as cut"}, "method": {"name": "r²SCAN on a slab", "program": "dft"}, "notes": ["The cut breaks 13.9 Pd–Te (2.86 to 2.93 Å), 10.4 Ni–Pd (2.75 to 2.84 Å), 10.4 Ni–Te (2.50 to 2.61 Å), 3.5 Ni–Ni (2.60 Å) and 3.5 Pd–Pd (3.06 Å) bonds per nm², for the two new faces together.", "The slab is bare and stoichiometric. A learned potential (PET-OMat) chose its cut and starting positions, from which r²SCAN relaxed it.", "The values leave out spin–orbit coupling."], "caution": "Some of these results are doubtful; see the notes after them.", "values": {"surface_energy_J_per_m2": null, "work_function_eV": null}, "structure": {"cell": {"a": 8.371, "b": 3.802, "c": 6.269}, "sites": [["Ni", "4c", 0.1058, 0.25, 0.011], ["Pd", "4c", 0.4145, 0.25, 0.8464], ["Te", "4c", 0.3441, 0.25, 0.2619]], "relaxed_in": "r²SCAN", "starting_structure": "a calculated one from the Materials Project", "slab": {"atoms": 36, "thickness_A": 10.4, "surface_cell": {"a": 6.27, "b": 9.19, "gamma": 90.0}}}, "ground_state": {"method": "r²SCAN", "program": "dft", "energy_above_hull_meV_per_atom": 28, "magnetic_order": "none"}, "notes_on_the_results": {"notes": ["More than 3.5 Å below the face, neighbouring atoms move 0.5 Å against each other as the slab relaxes, so it may no longer be a piece of this crystal. So its figures are unreliable, and none is given as a value."], "on_the_method": {"known_error": "None applies, since it gives no value."}}, "run_times": {"this_property": ["The learned potential PET-OMat, first guess at the structure, which DFT may not use (12 atoms): 7 s on 4 vCPUs (Intel Xeon).", "The learned potential PET-OMat, screening and relaxations of candidate slabs, 3 runs (at most 112 atoms): from 41 s (1 face) to 5.1 min (13 faces) on 16 vCPUs (AMD EPYC), summing to 6.8 min.", "r²SCAN relaxation in a fixed cell, 2 runs (cell with vacuum): 75 s (24 atoms, 60 k-points, 4 steps) and 2.8 min (36 atoms, 24 k-points, 10 steps) on 16 vCPUs (AMD EPYC).", "r²SCAN single point, 2 runs (cell with vacuum): 60 s (24 atoms, 135 k-points) and 4.4 min (36 atoms, 54 k-points) on 16 vCPUs (AMD EPYC).", "r²SCAN single point, 2 runs (12 atoms): 3 s (1,080 k-points) and 4 s (1,026 k-points) on one H100 GPU.", "r²SCAN relaxation in a fixed cell (24 atoms, 50 k-points, cell with vacuum, 5 steps): 49 s on 16 vCPUs (AMD EPYC).", "r²SCAN single point, 2 runs: 22 s (12 atoms, 1,155 k-points) and 42 s (24 atoms, 105 k-points, cell with vacuum) on 16 vCPUs (AMD EPYC).", "Together these used 4.8 vCPU-hours and 7 s of an H100.", "These runs were for 3 cuts of its faces together."]}}